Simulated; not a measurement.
{"property": "hyperfine couplings of a paramagnetic defect, as ESR and ENDOR would see them", "host": "hafnon, HfSiO₄", "formula": "HfSiO4", "defect": "Zn on a site of Hf", "symbol": "Zn_Hf", "charge": -1, "spin_S": "1/2", "method": "Every coupling is calculated by DFT, and not measured, in the plane-wave PAW program VASP 6.6.1 (a patched build), with the tensors as in Szász, Hornos, Marsman and Gali (Phys. Rev. B 88, 075202). Each is under its method's name: the screened hybrid HSE06; DD-PBE0, an unscreened hybrid with a share of 1/ε∞ = 0.269 of exact exchange (with ε∞ from r²SCAN in our DFT code); the meta-GGA r²SCAN; or the GGA PBEsol. With less exact exchange a trapped carrier tends to spread further. The cell has 180 sites, on r²SCAN's lattice from our DFT code, with the Γ point alone, a cutoff of 400 eV and the PAW files Hf_sv, O, Si_GW and Zn_GW. The starting structure and the spin came from an earlier search over sites, shapes and spins, in r²SCAN and HSE06 in our DFT code. HSE06 relaxed it at that spin, aiming at forces under 0.05 eV/Å. Each method was then made self-consistent at that one structure and spin, from HSE06's orbitals. The contact term includes VASP's perturbative term for the core's polarisation at O, which VASP finds with a GGA's potential in every method. It leaves out the frozen core's polarisation at Hf, Si and Zn. No quadrupole coupling is given for Hf, as the field gradient there depends too much on the PAW file or on spin–orbit coupling. The calculation is scalar-relativistic, with no spin–orbit coupling, and so has no g shift and no orbital term. It has no vibrations either. Nuclear spins, moments and abundances are from EasySpin's table, after Stone (IAEA INDC(NDS)-0658 and 0650). For Zn the quadrupole moment is from Stone's later table (INDC(NDS)-0833).", "lab_check": "For nuclei other than transition-metal guests' own, the method passed its check against 73 measured couplings of 45 centres: HSE06's median error in a coupling's size was 7%, with 65 within 30%. DD-PBE0's was 7%, r²SCAN's 10% and PBEsol's 19%. HSE06's median error in 16 measured quadrupole couplings' sizes was 8%, and 58 of 71 centres had the point group of their source's model. Signs weren't checked, and many of the measured values were read from abstracts or from others' tables. Another 8 measured centres have no finished calculation.", "known_error": "In tests in HSE06 on a few centres, the largest coupling of the atom with the most spin changed by up to 7% in a cell twice as large (5 centres, in SiC, AlN, Si₃N₄ and HfO₂), by up to 3% with a higher cutoff and finer grids (9 centres), and by under 1% when relaxed further (10). In the first two of those tests, weaker couplings changed by up to 11% and 6%. All of those were at the Γ point. For five more centres in smaller cells of InGaZnO₄, In₂O₃ and ZnO, three of them at a mean-value point, the higher cutoff and finer grids changed none by over 4%. In narrower gaps the spin reaches further, and the errors are larger: for Se⁺ in Si, in PBEsol, 512 sites on a mesh changed the nearest Si's coupling by about 20%, and a weaker one by over a factor of two. Each PAW file was tested on a few small radicals or free ions, against all-electron X2C in PySCF in the same functional, with the coupling's operator by our own code. Each isotope below has VASP's error in a for the worst test with s-like spin, and for the worst with pure p or d spin, whose a comes from polarisation alone, where there was such a test. Those errors are percentages of the all-electron HSE06 value, and a positive one lies on the side away from zero. With p or d spin, much of r²SCAN's and PBEsol's difference from HSE06 in a is this error in the core's treatment, so b and the atoms' spins compare the functionals more fairly. The field gradients weren't tested in that way. Quadrupole couplings of B, Zn, Ga, Ge and In may be somewhat off. Searching 47 defects again, with three times the random moves, found a state that was over 0.1 eV lower at 5 of their 154 stable charges (3%), all in oxides.", "definitions": "Couplings are for H = S·A·I, with the state's whole spin S, and include the sign of the isotope's magnetic moment. The isotropic part a is the contact term. The axial part b is half of the dipolar principal value of largest size, so an axial tensor has a + 2b along its axis and a − b across it. At g = 2, 28.0 MHz splits a line by 1 mT. Vzz is the electric field gradient's principal value of largest size, and η is |Vxx − Vyy|/|Vzz|. In the methods other than HSE06, b and Vzz are from the principal values whose axes lie nearest to HSE06's. An atom's spin is the net spin, in electrons, of all the space that is nearer to it than to any other atom, so a vacancy's is shared among its neighbours. The parts by angular momentum are those within its PAW sphere, which misses much of a diffuse orbital and can take in some of a neighbour's. Places are in Å from the defect's middle. They and the axes are in the Cartesian frame of the primitive cell below. A small v is a vacancy.", "notes": ["In the search this charge was never the lowest, at any Fermi level in the gap, so it would be seen only out of equilibrium, as after light or irradiation."], "structure_in_HSE06": {"in_words": "One Zn lies on an 8-fold site of Hf, with 7 O at 2.06 to 2.47 Å.", "atoms_as_element_x_y_z_spin": ["Zn 0.00 0.00 0.00 0.00", "O -2.05 0.00 0.20 0.00", "O 0.08 2.07 -0.56 0.01", "O 0.08 -2.07 -0.56 0.01", "O 2.15 0.00 0.14 0.02", "O 0.06 1.27 1.86 0.00", "O 0.06 -1.27 1.86 0.00", "O -1.18 0.00 -2.18 0.10", "O 1.36 0.00 -2.33 0.74", "Si 0.06 0.00 2.84 0.00"]}, "spin_on_all_atoms_by_element": {"HSE06": {"Hf": -0.01, "O": 1.03, "Si": -0.01, "Zn": 0.0}, "DD-PBE0": {"Hf": -0.01, "O": 1.03, "Si": -0.01, "Zn": 0.0}, "r²SCAN": {"Hf": -0.01, "O": 1.03, "Si": -0.02, "Zn": 0.0}, "PBEsol": {"Hf": -0.01, "O": 1.01, "Si": -0.01, "Zn": 0.01}}, "isotopes": {"⁶⁷Zn": {"I": "5/2", "γ/2π_MHz/T": 2.669, "Q_barn": 0.122, "natural_abundance_percent": 4.1, "tests_on_radicals": {"with s-like spin": {"all_electron_a_in_HSE06_MHz": 577, "VASP's_error_percent": {"HSE06": -2, "r²SCAN": -1, "PBEsol": 0}}, "VASP's_error_in_b_in_HSE06_percent": 3}}, "¹⁷O": {"I": "5/2", "γ/2π_MHz/T": -5.774, "Q_barn": -0.0256, "natural_abundance_percent": 0.038, "tests_on_radicals": {"with s-like spin": {"all_electron_a_in_HSE06_MHz": -275, "VASP's_error_percent": {"HSE06": 3, "r²SCAN": 15, "PBEsol": 6}}, "with pure p spin": {"all_electron_a_in_HSE06_MHz": -58.8, "VASP's_error_percent": {"HSE06": 5, "r²SCAN": 69, "PBEsol": 19}}, "VASP's_error_in_b_in_HSE06_percent": 2}}, "²⁹Si": {"I": "1/2", "γ/2π_MHz/T": -8.465, "natural_abundance_percent": 4.6832, "tests_on_radicals": {"with s-like spin": {"all_electron_a_in_HSE06_MHz": -416, "VASP's_error_percent": {"HSE06": 1, "r²SCAN": -5, "PBEsol": 2}}, "with pure p spin": {"all_electron_a_in_HSE06_MHz": -145, "VASP's_error_percent": {"HSE06": 3, "r²SCAN": -15, "PBEsol": 8}}, "VASP's_error_in_b_in_HSE06_percent": -1}}, "¹⁷⁷Hf": {"I": "7/2", "γ/2π_MHz/T": 1.728, "Q_barn": 3.37, "natural_abundance_percent": 18.6, "tests_on_radicals": {"with pure d spin": "none", "with s-like spin": {"all_electron_a_in_HSE06_MHz": 511, "VASP's_error_percent": {"HSE06": 10, "r²SCAN": 10, "PBEsol": 12}}, "VASP's_error_in_b_in_HSE06_percent": -7}}}, "about_the_shells": "No symmetry was imposed on the runs. The approximate point group has those of the crystal's operations that keep the nearby atoms within 0.07 Å (0.2 Å in a flexible network, if its bonds match), and the main spins and their couplings within 15%, in HSE06 or on a mesh if one was run. Spins and tensors are averaged over it, since the supercell and its k-point often have less symmetry than the defect. Where they split like nuclei by more than that, the group found is too low. A shell is the nuclei of one element that lie about as far from the defect's middle and whose principal values match within about 5% of the largest, by symmetry or by chance. Its values are their mean, and its place, neighbours and axis are those of one of them. Only the defect's own atoms, those with the most spin and the most strongly coupled are given, and none that lies nearly as close to the defect's image in the next cell. The values are for one frozen structure, whose spin can be gathered on fewer atoms than ESR finds. A real centre that hops or tunnels between like distortions shows their average, and one on another of the host's sites may differ.", "approximate_point_group": "Cs", "shells": [{"nucleus": "⁶⁷Zn", "count": 1, "role": "the defect's own", "place_Å": "0.00 0.00 0.00", "from_the_nearest_atom_with_the_most_spin_Å": 2.7, "neighbours": "6 O at 2.06 to 2.26 Å", "spin_on_each_atom": {"HSE06": 0.001, "DD-PBE0": 0.001, "r²SCAN": 0.004, "PBEsol": 0.007}, "spin_in_its_sphere_in_HSE06": {"s": -0.001, "p": -0.002, "d": 0.005}, "isotropic_a_MHz": {"HSE06": -5.72, "DD-PBE0": -5.82, "r²SCAN": -4.86, "PBEsol": -3.46}, "axial_b_MHz": {"HSE06": 0.64, "DD-PBE0": 0.64, "r²SCAN": 0.9, "PBEsol": 0.96}, "principal_values_in_HSE06_MHz": [-6.44, -6.28, -4.45], "axis_of_b_in_HSE06": "-0.70 0.00 0.71", "quadrupole_coupling_eQVzz/h_MHz": {"HSE06": 12.9, "DD-PBE0": 13.0, "r²SCAN": 12.9, "PBEsol": 12.2}, "η_in_HSE06": 0.14}, {"nucleus": "¹⁷O", "count": 1, "role": "the one with the most spin in HSE06", "place_Å": "1.36 0.00 -2.33", "neighbours": "1 Si at 1.67 Å and 1 Hf at 2.16 Å", "spin_on_each_atom": {"HSE06": 0.74, "DD-PBE0": 0.758, "r²SCAN": 0.617, "PBEsol": 0.482}, "spin_in_its_sphere_in_HSE06": {"s": 0.012, "p": 0.61}, "isotropic_a_MHz": {"HSE06": -49.5, "DD-PBE0": -50.8, "r²SCAN": -80.1, "PBEsol": -21.4}, "core's_part_of_a_in_HSE06_MHz": 96.9, "axial_b_MHz": {"HSE06": -115, "DD-PBE0": -118, "r²SCAN": -97.3, "PBEsol": -73.6}, "principal_values_in_HSE06_MHz": [-280, 66.3, 65.0], "axis_of_b_in_HSE06": "-0.53 0.00 0.85", "quadrupole_coupling_eQVzz/h_MHz": {"HSE06": -12.8, "DD-PBE0": -13.2, "r²SCAN": -10.2, "PBEsol": -7.19}, "η_in_HSE06": 0.66}, {"nucleus": "¹⁷O", "count": 1, "place_Å": "-1.18 0.00 -2.18", "from_the_nearest_atom_with_the_most_spin_Å": 2.54, "neighbours": "1 Si at 1.57 Å and 1 Hf at 2.09 Å", "spin_on_each_atom": {"HSE06": 0.098, "DD-PBE0": 0.091, "r²SCAN": 0.125, "PBEsol": 0.134}, "spin_in_its_sphere_in_HSE06": {"s": 0.002, "p": 0.087}, "isotropic_a_MHz": {"HSE06": -13.1, "DD-PBE0": -13.2, "r²SCAN": -19.1, "PBEsol": -10.5}, "core's_part_of_a_in_HSE06_MHz": 14.1, "axial_b_MHz": {"HSE06": -16.9, "DD-PBE0": -15.9, "r²SCAN": -20.8, "PBEsol": -20.9}, "principal_values_in_HSE06_MHz": [-46.8, 3.94, 3.69], "axis_of_b_in_HSE06": "0.80 0.00 0.60", "quadrupole_coupling_eQVzz/h_MHz": {"HSE06": 3.26, "DD-PBE0": 3.19, "r²SCAN": 3.28, "PBEsol": 3.28}, "η_in_HSE06": 0.92}, {"nucleus": "²⁹Si", "count": 1, "place_Å": "-0.03 0.00 -3.25", "from_the_nearest_atom_with_the_most_spin_Å": 1.67, "neighbours": "4 O at 1.57 to 1.67 Å", "spin_on_each_atom": {"HSE06": -0.014, "DD-PBE0": -0.014, "r²SCAN": -0.016, "PBEsol": -0.01}, "spin_in_its_sphere_in_HSE06": {"s": -0.003, "p": -0.009, "d": -0.005}, "isotropic_a_MHz": {"HSE06": 28.3, "DD-PBE0": 28.5, "r²SCAN": 28.6, "PBEsol": 22.8}, "axial_b_MHz": {"HSE06": -0.78, "DD-PBE0": -0.81, "r²SCAN": -0.45, "PBEsol": -0.46}, "principal_values_in_HSE06_MHz": [29.3, 28.9, 26.7], "axis_of_b_in_HSE06": "0.94 0.00 0.35"}, {"nucleus": "¹⁷O", "count": 2, "place_Å": "3.35 -1.22 -3.57", "from_the_nearest_atom_with_the_most_spin_Å": 2.64, "neighbours": "1 Si at 1.63 Å and 2 Hf at 2.12 to 2.30 Å", "spin_on_each_atom": {"HSE06": 0.043, "DD-PBE0": 0.041, "r²SCAN": 0.052, "PBEsol": 0.053}, "spin_in_its_sphere_in_HSE06": {"s": 0.001, "p": 0.039}, "isotropic_a_MHz": {"HSE06": -6.26, "DD-PBE0": -6.39, "r²SCAN": -8.0, "PBEsol": -3.8}, "core's_part_of_a_in_HSE06_MHz": 6.36, "axial_b_MHz": {"HSE06": -7.88, "DD-PBE0": -7.6, "r²SCAN": -9.02, "PBEsol": -8.55}, "principal_values_in_HSE06_MHz": [-22.0, 1.77, 1.48], "axis_of_b_in_HSE06": "0.86 -0.31 -0.40", "quadrupole_coupling_eQVzz/h_MHz": {"HSE06": -2.6, "DD-PBE0": -2.62, "r²SCAN": -2.41, "PBEsol": -2.38}, "η_in_HSE06": 0.8}, {"nucleus": "¹⁷O", "count": 1, "place_Å": "2.15 0.00 0.14", "from_the_nearest_atom_with_the_most_spin_Å": 2.59, "neighbours": "1 Si at 1.62 Å, 1 Hf at 2.16 Å and 1 Zn at 2.16 Å", "spin_on_each_atom": {"HSE06": 0.019, "DD-PBE0": 0.019, "r²SCAN": 0.02, "PBEsol": 0.024}, "spin_in_its_sphere_in_HSE06": {"s": 0.002, "p": 0.018}, "isotropic_a_MHz": {"HSE06": -11.1, "DD-PBE0": -11.6, "r²SCAN": -7.41, "PBEsol": -3.26}, "core's_part_of_a_in_HSE06_MHz": 2.61, "axial_b_MHz": {"HSE06": -3.69, "DD-PBE0": -3.65, "r²SCAN": -3.81, "PBEsol": -3.4}, "principal_values_in_HSE06_MHz": [-18.5, -7.41, -7.33], "axis_of_b_in_HSE06": "0.23 0.00 0.97", "quadrupole_coupling_eQVzz/h_MHz": {"HSE06": 3.51, "DD-PBE0": 3.51, "r²SCAN": 3.32, "PBEsol": 3.22}, "η_in_HSE06": 0.87}, {"nucleus": "¹⁷⁷Hf", "count": 1, "place_Å": "3.41 0.00 -1.62", "from_the_nearest_atom_with_the_most_spin_Å": 2.16, "neighbours": "8 O at 2.08 to 2.30 Å", "spin_on_each_atom": {"HSE06": -0.01, "DD-PBE0": -0.01, "r²SCAN": -0.01, "PBEsol": -0.007}, "spin_in_its_sphere_in_HSE06": {"p": -0.001, "d": -0.01}, "isotropic_a_MHz": {"HSE06": -15.0, "DD-PBE0": -15.2, "r²SCAN": -14.2, "PBEsol": -10.5}, "axial_b_MHz": {"HSE06": -0.38, "DD-PBE0": -0.36, "r²SCAN": -0.44, "PBEsol": -0.48}, "principal_values_in_HSE06_MHz": [-15.8, -14.8, -14.5], "axis_of_b_in_HSE06": "0.48 0.00 0.88"}, {"nucleus": "¹⁷O", "count": 2, "place_Å": "0.05 -1.22 -4.30", "from_the_nearest_atom_with_the_most_spin_Å": 2.67, "neighbours": "1 Si at 1.61 Å and 2 Hf at 2.12 to 2.25 Å", "spin_on_each_atom": {"HSE06": 0.021, "DD-PBE0": 0.02, "r²SCAN": 0.029, "PBEsol": 0.033}, "spin_in_its_sphere_in_HSE06": {"p": 0.019}, "isotropic_a_MHz": {"HSE06": -0.53, "DD-PBE0": -0.61, "r²SCAN": -1.82, "PBEsol": 0.0}, "core's_part_of_a_in_HSE06_MHz": 3.25, "axial_b_MHz": {"HSE06": -4.14, "DD-PBE0": -3.94, "r²SCAN": -5.29, "PBEsol": -5.45}, "principal_values_in_HSE06_MHz": [-8.81, 3.73, 3.48], "axis_of_b_in_HSE06": "0.94 0.20 0.28", "quadrupole_coupling_eQVzz/h_MHz": {"HSE06": -2.52, "DD-PBE0": -2.55, "r²SCAN": -2.21, "PBEsol": -2.06}, "η_in_HSE06": 0.86}], "agreement_between_methods": {"about": "Each is against HSE06. The overlap is 1 − Σ|s − s′|/Σ(|s| + |s′|) over all atoms, and is 1 where their spins are the same. The counts and the mean are over the shells above that have a principal value of 5 MHz or more in HSE06, and the mean is of the changes' sizes, in the principal value whose axis lies nearest to that of HSE06's largest. DD-PBE0 has nearly HSE06's share of exact exchange in this host, so their agreement is little test.", "DD-PBE0": {"overlap_of_the_atoms'_spins": 0.98, "shells_with_the_same_sign_of_a": "8 of 8", "same_strongest_shell": true, "mean_change_in_the_largest_principal_value_percent": 2}, "r²SCAN": {"overlap_of_the_atoms'_spins": 0.88, "shells_with_the_same_sign_of_a": "8 of 8", "same_strongest_shell": true, "mean_change_in_the_largest_principal_value_percent": 15}, "PBEsol": {"overlap_of_the_atoms'_spins": 0.75, "shells_with_the_same_sign_of_a": "8 of 8", "same_strongest_shell": true, "mean_change_in_the_largest_principal_value_percent": 26}}, "host_crystal": {"space_group": "I4_1/amd", "primitive_cell_Å": ["3.2906 3.2906 2.9854", "-3.2906 -3.2906 2.9854", "3.2906 -3.2906 -2.9854"], "supercell_matrix": [[3, 1, 1], [-1, 0, 2], [-2, -3, -2]], "nearest_image_Å": 13.7}, "run_times": ["a rough start in PBEsol or PBEsol+U, an HSE06 relaxation, and the couplings in HSE06 and then in the three other methods, in VASP (180 atoms): 12,689 s on 16 vCPUs (AMD EPYC)."]}